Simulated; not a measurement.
{"series": "Os in elemental metals, on the host's site", "what_changes": "the host", "about": "These values are gathered from the members' own records, and the series may have further members that aren't given here. A pair of members is compared in the methods that have both. The methods disagree on it if two put it in opposite orders, each by more than any stated margin, and it's otherwise too close to tell if one is within that margin. Signs are counted likewise. A percentage is null where the mean size is within the margin. Agreement between methods doesn't show that they're right.", "quantities": [{"quantity": "the solution energy from the guest's element, with the replaced atom going to its own pure element, in eV", "methods_and_checks": [{"for": ["Al", "Ti", "Cu", "Zr", "Nb", "Mo", "Ru", "Rh", "Ag", "Hf", "Ta", "W", "β-W", "Re", "Ir", "Au"], "about": "Calculated in the DFT code at 0 K, at r²SCAN's structures, which began from a learned potential's search. The other methods are single points. These solution energies haven't been checked against measurements."}, {"for": ["V", "Co", "fcc Co", "Ni", "Pd", "Pt"], "about": "The other methods are single points. These solution energies haven't been checked against measurements."}], "members": [{"member": "Al", "r²SCAN": -1.32, "PBEsol": -1.01, "RPBE": -1.04, "optB86b-vdW": -1.01}, {"member": "Ti", "r²SCAN": -0.46, "PBEsol": -0.34, "RPBE": -0.32, "optB86b-vdW": -0.41}, {"member": "V"}, {"member": "Co"}, {"member": "fcc Co"}, {"member": "Ni"}, {"member": "Cu", "r²SCAN": 1.55, "PBEsol": 1.59, "RPBE": 1.56, "optB86b-vdW": 1.54}, {"member": "Zr", "r²SCAN": 0.33, "PBEsol": 0.41, "RPBE": 0.33, "optB86b-vdW": 0.3}, {"member": "Nb", "r²SCAN": -1.27, "PBEsol": -1.1, "RPBE": -1.1, "optB86b-vdW": -1.13}, {"member": "Mo", "r²SCAN": 0.51, "PBEsol": 0.56, "RPBE": 0.52, "optB86b-vdW": 0.51}, {"member": "Ru", "r²SCAN": -0.03, "PBEsol": -0.03, "RPBE": -0.03, "optB86b-vdW": -0.03}, {"member": "Rh", "r²SCAN": 0.06, "PBEsol": 0.04, "RPBE": 0.07, "optB86b-vdW": 0.04}, {"member": "Pd"}, {"member": "Ag", "r²SCAN": 3.01, "PBEsol": 2.73, "RPBE": 2.99, "optB86b-vdW": 2.78}, {"member": "Hf", "r²SCAN": 0.25, "PBEsol": 0.36, "RPBE": 0.29, "optB86b-vdW": 0.25}, {"member": "Ta", "r²SCAN": -1.46, "PBEsol": -1.19, "RPBE": -1.24, "optB86b-vdW": -1.21}, {"member": "W", "r²SCAN": 0.76, "PBEsol": 0.81, "RPBE": 0.75, "optB86b-vdW": 0.79}, {"member": "β-W", "r²SCAN": -0.23, "PBEsol": -0.19, "RPBE": -0.19, "optB86b-vdW": -0.19}, {"member": "Re", "r²SCAN": -0.28, "PBEsol": -0.24, "RPBE": -0.24, "optB86b-vdW": -0.23}, {"member": "Ir", "r²SCAN": -0.01, "PBEsol": -0.03, "RPBE": 0.0, "optB86b-vdW": -0.01}, {"member": "Pt"}, {"member": "Au", "note": "Its own record lists a doubt.", "r²SCAN": 2.59, "PBEsol": 2.33, "RPBE": 2.48, "optB86b-vdW": 2.35}]}, {"quantity": "the migration barrier of the guest and a vacancy as a pair, along the easiest direction, in eV", "methods_and_checks": [{"for": ["Al", "Ti", "Cu", "Zr", "Nb", "Mo", "Ru", "Rh", "Ag", "Hf", "Ta", "W", "β-W", "Re", "Ir", "Au"], "about": "Calculated in the DFT code at 0 K, at r²SCAN's structures, which began from a learned potential's search. The other methods are single points. In metals, solutes' activation energies by vacancies were on average 6% off the measured ones, and their differences 74%. That misses our mark for the differences."}, {"for": ["V", "Co", "fcc Co", "Ni", "Pd", "Pt"], "about": "The other methods are single points. In metals, solutes' activation energies by vacancies were on average 6% off the measured ones, and their differences 74%. That misses our mark for the differences."}], "members": [{"member": "Al", "r²SCAN": 2.38, "PBEsol": 2.11, "RPBE": 1.95, "optB86b-vdW": 1.96}, {"member": "Ti", "note": "Its own record lists a doubt.", "r²SCAN": 0.99, "PBEsol": 0.93, "RPBE": 0.9, "optB86b-vdW": 0.89}, {"member": "V"}, {"member": "Co"}, {"member": "fcc Co"}, {"member": "Ni"}, {"member": "Cu", "r²SCAN": 1.57, "PBEsol": 1.57, "RPBE": 1.46, "optB86b-vdW": 1.46}, {"member": "Zr", "r²SCAN": 1.18, "PBEsol": 1.23, "RPBE": 1.0, "optB86b-vdW": 1.16}, {"member": "Nb", "r²SCAN": 2.13, "PBEsol": 2.05, "RPBE": 1.92, "optB86b-vdW": 1.98}, {"member": "Mo", "r²SCAN": 1.43, "PBEsol": 1.23, "RPBE": 1.19, "optB86b-vdW": 1.16}, {"member": "Ru", "r²SCAN": 2.7, "PBEsol": 2.76, "RPBE": 2.49, "optB86b-vdW": 2.6}, {"member": "Rh", "r²SCAN": 2.58, "PBEsol": 2.78, "RPBE": 2.42, "optB86b-vdW": 2.57}, {"member": "Pd"}, {"member": "Ag", "r²SCAN": 1.34, "PBEsol": 1.68, "RPBE": 1.38, "optB86b-vdW": 1.58}, {"member": "Hf", "r²SCAN": 1.08, "PBEsol": 1.04, "RPBE": 0.93, "optB86b-vdW": 0.99}, {"member": "Ta", "r²SCAN": 2.32, "PBEsol": 2.2, "RPBE": 2.07, "optB86b-vdW": 2.12}, {"member": "W", "r²SCAN": 1.77, "PBEsol": 1.63, "RPBE": 1.56, "optB86b-vdW": 1.6}, {"member": "β-W", "r²SCAN": 3.67, "PBEsol": 3.46, "RPBE": 3.37, "optB86b-vdW": 3.35}, {"member": "Re", "r²SCAN": 2.25, "PBEsol": 2.31, "RPBE": 2.11, "optB86b-vdW": 2.2}, {"member": "Ir", "r²SCAN": 3.19, "PBEsol": 3.34, "RPBE": 3.0, "optB86b-vdW": 3.12}, {"member": "Pt"}, {"member": "Au", "note": "Its own record lists a doubt.", "r²SCAN": 1.36, "PBEsol": 1.82, "RPBE": 1.44, "optB86b-vdW": 1.65}]}, {"quantity": "the activation energy with equilibrium vacancies, in eV", "methods_and_checks": [{"for": ["Al", "Ti", "Cu", "Zr", "Nb", "Mo", "Ru", "Rh", "Ag", "Hf", "Ta", "W", "β-W", "Re", "Ir", "Au"], "about": "Calculated in the DFT code at 0 K, at r²SCAN's structures, which began from a learned potential's search. The other methods are single points. In metals, solutes' activation energies by vacancies were on average 6% off the measured ones, and their differences 74%. That misses our mark for the differences."}, {"for": ["V", "Co", "fcc Co", "Ni", "Pd", "Pt"], "about": "The other methods are single points. In metals, solutes' activation energies by vacancies were on average 6% off the measured ones, and their differences 74%. That misses our mark for the differences."}], "members": [{"member": "Al", "r²SCAN": 3.14, "PBEsol": 2.85, "RPBE": 2.55, "optB86b-vdW": 2.53}, {"member": "Ti", "note": "Its own record lists a doubt.", "r²SCAN": 2.99, "PBEsol": 2.83, "RPBE": 2.71, "optB86b-vdW": 2.77}, {"member": "V"}, {"member": "Co"}, {"member": "fcc Co"}, {"member": "Ni"}, {"member": "Cu", "r²SCAN": 2.69, "PBEsol": 2.79, "RPBE": 2.39, "optB86b-vdW": 2.57}, {"member": "Zr", "r²SCAN": 3.12, "PBEsol": 2.99, "RPBE": 2.78, "optB86b-vdW": 2.94}, {"member": "Nb", "r²SCAN": 4.67, "PBEsol": 4.7, "RPBE": 4.31, "optB86b-vdW": 4.57}, {"member": "Mo", "r²SCAN": 4.12, "PBEsol": 3.84, "RPBE": 3.61, "optB86b-vdW": 3.7}, {"member": "Ru", "r²SCAN": 5.49, "PBEsol": 5.78, "RPBE": 5.11, "optB86b-vdW": 5.51}, {"member": "Rh", "r²SCAN": 4.41, "PBEsol": 4.92, "RPBE": 4.15, "optB86b-vdW": 4.59}, {"member": "Pd"}, {"member": "Ag", "r²SCAN": 2.15, "PBEsol": 2.65, "RPBE": 1.98, "optB86b-vdW": 2.49}, {"member": "Hf", "r²SCAN": 3.39, "PBEsol": 3.19, "RPBE": 3.01, "optB86b-vdW": 3.12}, {"member": "Ta", "r²SCAN": 5.2, "PBEsol": 5.2, "RPBE": 4.75, "optB86b-vdW": 5.04}, {"member": "W", "r²SCAN": 4.85, "PBEsol": 4.55, "RPBE": 4.32, "optB86b-vdW": 4.39}, {"member": "β-W", "r²SCAN": 7.19, "PBEsol": 7.03, "RPBE": 6.63, "optB86b-vdW": 6.76}, {"member": "Re", "r²SCAN": 5.48, "PBEsol": 5.78, "RPBE": 5.21, "optB86b-vdW": 5.51}, {"member": "Ir", "r²SCAN": 4.85, "PBEsol": 5.2, "RPBE": 4.48, "optB86b-vdW": 4.88}, {"member": "Pt"}, {"member": "Au", "note": "Its own record lists a doubt.", "r²SCAN": 1.74, "PBEsol": 2.46, "RPBE": 1.69, "optB86b-vdW": 2.23}]}, {"quantity": "the binding energy of the lowest pair of the guest and a vacancy, positive where they attract, in eV", "methods_and_checks": [{"for": ["Al", "Ti", "Cu", "Zr", "Nb", "Mo", "Ru", "Rh", "Ag", "Hf", "Ta", "W", "β-W", "Re", "Ir", "Au"], "about": "Calculated in the DFT code at 0 K, at r²SCAN's structures, which began from a learned potential's search. The other methods are single points. In metals, solutes' activation energies by vacancies were on average 6% off the measured ones, and their differences 74%. That misses our mark for the differences."}, {"for": ["V", "Co", "fcc Co", "Ni", "Pd", "Pt"], "about": "The other methods are single points. In metals, solutes' activation energies by vacancies were on average 6% off the measured ones, and their differences 74%. That misses our mark for the differences."}], "members": [{"member": "Al", "r²SCAN": -0.03, "PBEsol": -0.05, "RPBE": -0.05, "optB86b-vdW": -0.05}, {"member": "Ti", "note": "Its own record lists a doubt.", "r²SCAN": 0.34, "PBEsol": 0.31, "RPBE": 0.27, "optB86b-vdW": 0.3}, {"member": "V"}, {"member": "Co"}, {"member": "fcc Co"}, {"member": "Ni"}, {"member": "Cu", "r²SCAN": 0.04, "PBEsol": 0.03, "RPBE": 0.04, "optB86b-vdW": 0.03}, {"member": "Zr", "r²SCAN": 0.36, "PBEsol": 0.42, "RPBE": 0.27, "optB86b-vdW": 0.39}, {"member": "Nb", "r²SCAN": 0.24, "PBEsol": 0.21, "RPBE": 0.22, "optB86b-vdW": 0.21}, {"member": "Mo", "r²SCAN": 0.42, "PBEsol": 0.37, "RPBE": 0.37, "optB86b-vdW": 0.35}, {"member": "Ru", "r²SCAN": 0.02, "PBEsol": 0.02, "RPBE": 0.02, "optB86b-vdW": 0.02}, {"member": "Rh", "r²SCAN": 0.02, "PBEsol": 0.03, "RPBE": 0.03, "optB86b-vdW": 0.02}, {"member": "Pd"}, {"member": "Ag", "r²SCAN": 0.03, "PBEsol": 0.03, "RPBE": 0.04, "optB86b-vdW": 0.03}, {"member": "Hf", "r²SCAN": 0.21, "PBEsol": 0.2, "RPBE": 0.17, "optB86b-vdW": 0.18}, {"member": "Ta", "r²SCAN": 0.29, "PBEsol": 0.28, "RPBE": 0.28, "optB86b-vdW": 0.28}, {"member": "W", "r²SCAN": 0.52, "PBEsol": 0.5, "RPBE": 0.48, "optB86b-vdW": 0.49}, {"member": "β-W", "r²SCAN": 0.24, "PBEsol": 0.19, "RPBE": 0.22, "optB86b-vdW": 0.2}, {"member": "Re", "r²SCAN": 0.02, "PBEsol": 0.03, "RPBE": 0.02, "optB86b-vdW": 0.03}, {"member": "Ir", "r²SCAN": -0.01, "PBEsol": -0.03, "RPBE": 0.0, "optB86b-vdW": -0.01}, {"member": "Pt"}, {"member": "Au", "note": "Its own record lists a doubt.", "r²SCAN": 0.05, "PBEsol": 0.02, "RPBE": 0.04, "optB86b-vdW": 0.03}]}]}